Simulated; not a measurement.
{"formula": "YPaV2O8", "space_group": "I-4m2", "property": "magnetic ground state among collinear orders", "method": {"name": "r²SCAN", "program": "dft", "known_error": "On insulators without a U in our tests, it told rightly whether a magnet has a net moment or is an antiferromagnet in 124 of 135, missed measured ordered moments by 0.4 μB on average, and gave an order to 9 of 22 that really have none. Its competing phases and elements may have used any of our builds. Put on one zero, their energies agreed within 0.13 meV per atom in nine of ten, but about one magnetic run in fifty ended in another state."}, "notes": ["The moments are spins alone, and a site's is that within a sphere whose radius is about 0.4 of its atom's shortest bond.", "A label such as V1 counts that element's sites, in the structure's order.", "The values with spin–orbit coupling rest on a further run, with no atom moved and the spins started along c. All the others leave it out.", "Few compounds of Pa have been made, so a missing competing phase is likelier than usual."], "caution": "Some of these results are doubtful; see the notes after them.", "values": {"magnetic_order": "ferromagnetic", "kind_of_order_is_decided_in_this_method": true, "net_moment_μB_per_formula_unit": 2.0, "magnetisation_T": 0.14, "site_moments_μB": {"Pa": 0.19, "V1": 1.26, "V2": 0.05}, "with_spin_orbit": {"sizes_of_spin_moments_μB": {"Pa": 0.17, "V": {"from": 0.05, "to": 1.25}}, "net_spin_moment_μB_per_formula_unit": 1.98}, "without_it_on_the_same_k_points": {"sizes_of_spin_moments_μB": {"Pa": 0.19, "V": {"from": 0.05, "to": 1.26}}, "net_spin_moment_μB_per_formula_unit": 2.0}, "list_of_orders": [{"order": "parallel spins", "energy_meV_per_magnetic_atom": 0}, {"order": "spins opposed in all of the V1–V1 pairs at 5.95 Å, none at 6.51 Å and none at 7.05 Å", "energy_meV_per_magnetic_atom": 2.1}, {"order": "spins opposed in half of the V1–V1 pairs at 5.95 Å, all at 6.51 Å and half at 7.05 Å", "energy_meV_per_magnetic_atom": 2.8}, {"order": "spins opposed in 3/4 of the V1–V1 pairs at 5.95 Å, none at 6.51 Å and half at 7.05 Å", "energy_meV_per_magnetic_atom": 3.5}]}, "structure": {"cell": {"a": 7.05, "c": 6.511}, "sites": [["Y", "2a", 0, 0, 0], ["Pa", "2c", 0, 0.5, 0.25], ["V", "2b", 0, 0, 0.5], ["V", "2d", 0, 0.5, 0.75], ["O", "8i", 0.1958, 0, 0.6908], ["O", "8i", 0.3167, 0, 0.0794]], "relaxed_in": "r²SCAN", "starting_structure": "a calculated one from the Alexandria database"}, "ground_state": {"method": "r²SCAN", "program": "dft", "energy_above_hull_meV_per_atom": 75}, "notes_on_the_results": {"notes": ["By their coarse meshes of k-points, the list's energies can be several meV off.", "The pairs that O bridges at over 140° are Pa–O–V at 3.88 Å (148°).", "This is the lowest state found from seven collinear starts. The list's distances and energies, per magnetic atom, are from rougher runs with fewer k-points, on the structure relaxed from parallel spins. With the full k-points, and relaxed only where that promised a gain, the best other state lies 2.1 meV per magnetic atom higher. The list leaves out further states, from +4.6 up. The atoms that count as magnetic here are half of the V.", "Without a U, the gap in r²SCAN of a compound with moments on an open d shell can be several times too narrow."]}}